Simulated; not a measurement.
{"formula": "HgCdS2", "space_group": "R3m", "property": "spin–orbit splittings at the band edges", "method": {"name": "r²SCAN with spin–orbit coupling", "program": "dft", "known_error": "In our tests on 11 semiconductors with no atom heavier than tellurium, r²SCAN's split-off energies were typically 5% under the measured ones (in Carrier and Wei, arXiv:cond-mat/0403409), while its gaps are usually too narrow, and its spin splittings have had only one test against measurement (Sakano et al., arXiv:1205.3005)."}, "notes": ["The bands, and so the gap, were made self-consistent with spin–orbit coupling, with no atom moved.", "Coordinates of k are in the reciprocal axes of the conventional cell."], "caution": "Some of these results are doubtful; see the notes after them.", "values": {"r²SCAN_gap_without_the_coupling_eV": 0.54, "r²SCAN_gap_with_the_coupling_eV": 0.51, "valence_top_at": "near k = (0, 0.01, 0.01)", "conduction_bottom_at": "Γ", "valence_spin_splitting_meV": 7, "valence_spin_splitting_coefficient_α_eV_Å": 0.43, "conduction_spin_splitting_meV": 0, "conduction_spin_splitting_coefficient_α_eV_Å": 0.22}, "structure": {"cell": {"a": 4.156, "c": 20.303}, "sites": [["Hg", "3a", 0, 0, 0], ["Cd", "3a", 0, 0, 0.4991], ["S", "3a", 0, 0, 0.1258], ["S", "3a", 0, 0, 0.624]], "relaxed_in": "r²SCAN+rVV10", "starting_structure": "a calculated one from the Alexandria database"}, "ground_state": {"method": "r²SCAN+rVV10", "program": "dft", "energy_above_hull_meV_per_atom": 25, "magnetic_order": "none"}, "notes_on_the_results": {"notes": ["r²SCAN's gap with the coupling, 0.51 eV, is well under HSE06's with spin–orbit coupling, 1.10, which can make the spin splittings many times too large.", "Without the coupling, the valence edge at Γ has three levels within 51 meV. With it, the second pair of levels there lies 43 meV lower than the first, and the third 76 meV lower. The closest fit to one threefold level has a split-off energy of 49 meV, with the reverse of the coupling's sign in p orbitals. That doesn't count as a value, since unrelated levels can fit so small an energy by chance.", "Without the coupling, the conduction edge isn't a threefold level that lies clear of the other bands, so it gets no split-off energy.", "Spins at the valence edge: the band's two branches lie 7.3 meV apart. The edge lies 0.010 Å⁻¹ from Γ, where time reversal makes them meet, and 1.5 meV higher than the band there. Near Γ they part by 2αk, with a linear coefficient α of 0.43 eV Å across [0 0 1] and next to nothing along it. The two branches carry next to no spin. What they have is about 1% of a full spin, and its share on one axis, 51%, doesn't count.", "Spins at the conduction edge: the band's two branches lie within 1 meV of each other. Near Γ they part by 2αk, with a linear coefficient α of 0.22 eV Å across [0 0 1] and next to nothing along it. The spins circle round the point at right angles to k, in Rashba's pattern. Their component along any one axis makes up at most 50% of their squared length, with each direction of k weighted by its splitting squared. Rashba's pattern makes up 100% of the spins' squared length, with the same weights.", "The remaining notes are on the crystal's structure and ground state.", "In r²SCAN+rVV10, a gap as narrow as this crystal's is often half the real one, or less."]}, "run_times": {"this_property": ["r²SCAN single point, 2 runs (4 atoms): 5 s (108 k-points) and 9 s (392 k-points) on 4 vCPUs (AMD EPYC).", "r²SCAN single point with band energies, 4 runs (4 atoms, 256 k-points): from 8 s (bands at 15 k-points) to 16 s (bands at 150 k-points) on 4 vCPUs (AMD EPYC), summing to 41 s.", "r²SCAN+SOC single point with band energies (4 atoms, 196 k-points, with a search for the band edges over many further k-points): 13 s on 16 vCPUs (AMD EPYC).", "Together these used 7.1 vCPU-minutes."]}}